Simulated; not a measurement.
{"formula": "La6PdAu2N", "space_group": "P2_1/c", "property": "relaxed structure and formation energy", "method": {"name": "r²SCAN", "program": "our DFT code", "known_error": "On alloys and other crystals with few anions or none in our tests, it missed measured formation enthalpies by 0.05 eV per atom and volumes by 1.5% on average. Its competing phases and elements may have used any of our builds. Put on one zero, their energies agreed within 0.13 meV per atom in nine of ten, but about one magnetic run in fifty ended in another state."}, "notes": ["The values with spin–orbit coupling rest on a further run, with no atom moved and the spins started along c. All the others leave it out. In our tests on six compounds, our DFT code and VASP differed by 0.01 eV per atom on average in the coupling's effect on the formation energy.", "The hull is built from a list of measured and predicted phases of these elements, in the same method. Most of those were relaxed by a learned potential and then loosely by DFT, which in a few left the potential's cell as it was.", "In our tests the cohesive energies of 22 transition metals missed by 0.4 eV per atom on average, and a compound carries its elements' errors in proportion.", "The states at the Fermi level are averaged over about 0.1 eV.", "A label such as La1 counts that element's sites, in the structure's order.", "Our list of phases has no other structure of this formula, so none was compared."], "caution": "Some of these results are doubtful; see the notes after them.", "structure": {"cell": {"a": 6.944, "b": 7.649, "c": 12.564, "beta": 121.69}, "sites": [["La", "4e", 0.1359, 0.0333, 0.2688], ["La", "4e", 0.2571, 0.669, 0.0634], ["La", "4e", 0.3958, 0.2114, 0.0603], ["Pd", "2a", 0, 0, 0], ["Au", "4e", 0.3187, 0.0973, 0.7652], ["N", "2d", 0.5, 0, 0.5]], "relaxed_in": "r²SCAN", "before_relaxation": {"source": "a calculated one from the Alexandria database", "space_group": "P2_1/c", "cell": {"a": 6.864, "b": 7.755, "c": 12.557, "beta": 121.64}, "sites": [["La", "4e", 0.1364, 0.0361, 0.2693], ["La", "4e", 0.2484, 0.6657, 0.0603], ["La", "4e", 0.4014, 0.2128, 0.0599], ["Pd", "2a", 0, 0, 0], ["Au", "4e", 0.3242, 0.0999, 0.7652], ["N", "2d", 0.5, 0, 0.5]]}}, "values": {"formation_energy_eV_per_atom": -0.814, "energy_above_hull_meV_per_atom": 59, "cohesive_energy_eV_per_atom": 4.75, "band_gap_eV": 0.0, "states_at_fermi_level_per_eV_per_atom": 0.77, "unenhanced_sommerfeld_coefficient_mJ_per_K2_per_mol_of_atoms": 1.81, "density_g_per_cm3": 7.88, "volume_Å3_per_atom": 28.39, "magnetic_order": "ferromagnetic", "kind_of_order_is_decided_in_this_method": false, "net_moment_μB_per_formula_unit": 0.48, "formation_energy_with_spin_orbit_eV_per_atom": -0.828, "band_gap_with_spin_orbit_eV": 0.0, "dimensions_of_bonding": 3, "is_polar": false, "nearest_neighbours_Å": {"La–N": 2.56, "La–Pd": 2.93, "La–Au": 3.1}, "neighbours": {"La1": "1 N at 2.68 Å, 1 Pd at 3.00 Å, 2 Au at 3.11 and 3.12 Å and 4 La (2 at 3.68, 1 at 3.73 and 1 at 3.74 Å)", "La2": "1 N at 2.56 Å, 1 Pd at 2.96 Å, 3 Au (1 at 3.10, 1 at 3.14 and 1 at 4.00 Å) and 7 La at 3.60 to 4.05 Å", "La3": "1 N at 2.56 Å, 1 Pd at 2.93 Å, 3 Au (1 at 3.12, 1 at 3.24 and 1 at 3.56 Å) and 10 La at 3.60 to 4.27 Å", "Pd": "6 La (2 at 2.93, 2 at 2.96 and 2 at 3.00 Å) [octahedron]", "Au": "8 La (7 at 3.10 to 3.56 and 1 at 4.00 Å)", "N": "6 La (4 at 2.56 and 2 at 2.68 Å) [NLa₆ octahedron]"}, "lowest_mixture_of_other_formulas": [{"formula": "La3AuN", "space_group": "Pnma", "share_of_atoms": 0.5, "formation_energy_eV_per_atom": -1.03, "structure_is_from": "OQMD"}, {"formula": "La2Au", "space_group": "Pnma", "share_of_atoms": 0.3, "formation_energy_eV_per_atom": -0.632, "structure_is_from": "the Materials Project"}, {"formula": "LaPd", "space_group": "Cmcm", "share_of_atoms": 0.2, "formation_energy_eV_per_atom": -0.844, "structure_is_from": "the Materials Project"}], "energy_above_that_mixture_meV_per_atom": 59}, "notes_on_the_results": {"notes": ["DFT reaches this structure both by itself and after a learned potential has taken the relaxation's first steps. No distortion of lower symmetry was looked for, except any that an order of spins or orbitals brings, so the crystal may be unstable against one.", "The formation energy is relative to double hcp La, fcc Pd (ferromagnetic in r²SCAN, unlike the real metal; the moments lower that metal by about 10 meV per Pd atom), fcc Au and N₂ molecules.", "The magnetic order is undecided, since the lowest states are too close to rank with confidence. DFT often gives a metal weak moments that the real one lacks, so this one's may not be real.", "Its states at the Fermi level have no value with spin–orbit coupling, since the ground state and the further runs with it and without it don't all have the same net moment, which may or may not be the coupling's doing."]}, "run_times": {"relaxation_and_ground_state": ["The learned potential PET-MAD, first guess at the structure, which DFT may not use (20 atoms): 14 s on 4 vCPUs (Intel Xeon).", "Our DFT code, r²SCAN single point, 15 runs (20 atoms): from 24 s (60 k-points, light settings) to 5.6 min (60 k-points, spin-polarised, light settings) on 16 vCPUs, summing to 21 min.", "Our DFT code, r²SCAN relaxation, 2 runs (20 atoms): 15 s (36 k-points, 4 steps) and 81 s (72 k-points, 8 steps) on 16 vCPUs (Intel Xeon).", "Our DFT code, r²SCAN single point with band energies (20 atoms, 168 k-points, bands at 136 k-points, spin-polarised): 6.3 min on 16 vCPUs (AMD EPYC).", "Our DFT code, r²SCAN single point with density of states (20 atoms, 36 k-points, 288-point k-mesh for the density of states, spin-polarised): 2.4 min on 16 vCPUs (Intel Xeon).", "Our DFT code, r²SCAN+SOC single point with density of states (20 atoms, 36 k-points, 288-point k-mesh for the density of states): 10 min on 16 vCPUs (Intel Xeon).", "Together these used 11 vCPU-hours."]}}